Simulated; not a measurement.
{"formula": "PaI2Br2", "space_group": "Pbam", "property": "relaxed structure and formation energy", "method": {"name": "r²SCAN+rVV10", "program": "dft", "known_error": "On compounds of Pa to Cm in our tests, with or without rVV10, it missed over 50 measured formation enthalpies by 0.07 to 0.08 eV per atom and 147 volumes by 2.2% on average. Its competing phases and elements may have used any of our builds. Put on one zero, their energies agreed within 0.13 meV per atom in nine of ten, but about one magnetic run in fifty ended in another state."}, "notes": ["The values with spin–orbit coupling rest on a further run, with no atom moved and the spins started along c. All the others leave it out. With Pa to Cm we haven't tested the coupling's effect on the formation energy against measurement, and it can differ much between functionals and between programs.", "The hull is built from a list of measured and predicted phases of these elements, in the same method. Most of those were relaxed by a learned potential and then loosely by DFT, which in a few left the potential's cell as it was.", "In our tests the cohesive energies of Th to Cm missed by up to 1 eV per atom.", "Our list of phases has no other structure of this formula, so none was compared.", "Few compounds of Pa have been made, so a missing competing phase is likelier than usual.", "A partly filled 5f shell has several states in r²SCAN, and a calculation can end in one that is up to 0.1 eV per atom above the lowest, with another gap and another ranking of the magnetic orders.", "The moments on protactinium are the spins alone, without the orbital moment, which opposes the spin and is usually as large or larger. The real moments on protactinium, and their order, may be quite different, or they may vanish.", "Protactinium has no stable isotope, so this crystal is radioactive.", "Its two gaps alone don't show whether spin–orbit coupling has inverted the bands.", "With spin–orbit coupling a gap in r²SCAN+rVV10 is usually too narrow, unless the bands are inverted, so it needn't be nearer the real one than the gap without.", "r²SCAN+rVV10 can choose the wrong magnetic order, or give one to a crystal that really has none."], "caution": "Some of these results are doubtful; see the notes after them.", "values": {"formation_energy_eV_per_atom": -1.35, "energy_above_hull_meV_per_atom": 55, "cohesive_energy_eV_per_atom": 3.9, "band_gap_eV": 0.31, "gap_is_direct": true, "least_direct_gap_eV": 0.31, "density_g_per_cm3": 5.39, "volume_Å3_per_atom": 39.71, "magnetic_order": "ferromagnetic", "kind_of_order_is_decided_in_this_method": false, "net_moment_μB_per_formula_unit": 1.0, "formation_energy_with_spin_orbit_eV_per_atom": -1.345, "band_gap_with_spin_orbit_eV": 0.14, "dimensions_of_bonding": 1, "is_polar": false, "nearest_neighbours_Å": {"Pa–Br": 2.7, "Pa–I": 3.09}, "neighbours": {"Pa": "2 Br at 2.70 Å (180° apart) and 4 I at 3.09 Å [PaBr₂I₄ octahedron]", "I": "2 Pa at 3.09 Å (90° apart)", "Br": "1 Pa at 2.70 Å"}, "lowest_mixture_of_other_formulas": [{"formula": "PaI4", "space_group": "P2_1/c", "share_of_atoms": 0.5, "formation_energy_eV_per_atom": -1.122, "structure_is_by_analogy": true}, {"formula": "PaBr4", "space_group": "I4_1/a", "share_of_atoms": 0.5, "formation_energy_eV_per_atom": -1.688, "structure_is_by_analogy": true}], "energy_above_that_mixture_meV_per_atom": 55}, "structure": {"cell": {"a": 6.672, "b": 13.603, "c": 4.375}, "sites": [["Pa", "2a", 0, 0, 0], ["I", "4h", 0.2544, 0.1015, 0.5], ["Br", "4g", 0.2436, 0.3468, 0]], "relaxed_in": "r²SCAN+rVV10", "before_relaxation": {"source": "a calculated one from the Open Quantum Materials Database", "space_group": "Pbam", "cell": {"a": 7.463, "b": 14.665, "c": 4.415}, "sites": [["Pa", "2a", 0, 0, 0], ["I", "4h", 0.1924, 0.112, 0.5], ["Br", "4g", 0.2282, 0.379, 0]]}}, "notes_on_the_results": {"notes": ["DFT reaches this structure both by itself and after a learned potential has taken the relaxation's first steps. No distortion of lower symmetry was looked for, except any that an order of spins or orbitals brings, so the crystal may be unstable against one.", "The crystal's relaxation moved far from the starting structure.", "Through its 4 I and 2 Br, Pa shares edges with 2 Pa.", "The strongest bonds, judged by their lengths, form chains, and the shortest contact between those is I–Br at 3.99 Å.", "The formation energy is relative to tetragonal Pa, solid I₂ and solid Br₂.", "The PaBr₄ in the mixture lies 4 meV per atom below a measured form, which is in space group I4_1/amd (COD 1527192).", "The magnetic order is undecided, since the lowest states are too close to rank with confidence.", "The band gap is direct, at a point near k = (0.44, 0, 0). Both edges of the gap belong to the majority spin. The conduction bands are as low at Γ, to within 0.01 eV. r²SCAN puts the filled 5f levels of protactinium too high and the empty ones too low, so the real gap may be much wider than r²SCAN's, as it was by 1.5 to 2 eV in our tests of three dioxides. Here k is in the reciprocal axes of the conventional cell."]}, "run_times": {"relaxation_and_ground_state": ["The learned potential PET-MAD, first guess at the structure, which DFT may not use (10 atoms): 12 s on 4 vCPUs (AMD EPYC).", "r²SCAN+rVV10 single point, 11 runs (10 atoms): from 10 s (30 k-points, light settings) to 61 s (36 k-points, spin-polarised, light settings) on 4 vCPUs (Intel Xeon), summing to 5.8 min.", "r²SCAN+rVV10 single point, 14 runs (spin-polarised): from 5 s (20 atoms, 18 k-points, light settings) to 44 s (20 atoms, 24 k-points, light settings) on 16 vCPUs, summing to 4.2 min.", "r²SCAN+rVV10 relaxation, 7 runs (spin-polarised): from 14 s (10 atoms, 24 k-points, 5 steps) to 46 s (10 atoms, 60 k-points, 10 steps) on 16 vCPUs, summing to 3.4 min.", "r²SCAN+rVV10 single point with band energies, 3 runs (10 atoms, spin-polarised): from 18 s (30 k-points, bands at 17 k-points) to 32 s (96 k-points, bands at 85 k-points) on 16 vCPUs (Intel Xeon), summing to 69 s.", "r²SCAN+rVV10+SOC single point with band energies, 2 runs (10 atoms, 30 k-points): 11 s (bands at 17 k-points) and 33 s (with a search for the band edges over many further k-points) on 16 vCPUs.", "Together these used 2.9 vCPU-hours."]}}